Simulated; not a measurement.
{"material": "monolayer PdSe₂ on IrO₂(110)", "family": "contacts to monolayer semiconductors", "design": {"channel": "PdSe2", "contact": "IrO2", "face": null}, "system": "monolayer PdSe₂ on IrO₂(110)", "channel": "PdSe₂", "contact": "IrO₂", "contact_structure": "rutile", "contact_face": "(110)", "method": "One unstrained sheet on a slab of the contact, relaxed in r²SCAN+rVV10 by our DFT code, with 0.1 eV of Gaussian smearing, from a structure that the learned potential PET-MAD had chosen and relaxed. The free sheet's HSE06 band edges, with spin–orbit shifts from r²SCAN in VASP, are placed by the electrostatic potential at the sheet's innermost atoms. The values are the cells' weighted mean.", "check_against_measurements": {"summary": "Against published spectra of 18 monolayers on clean conductors (such as those of Bruix et al.), hole barriers were 0.20 eV off (root mean square, and 0.64 at worst), and the change from one channel to another 0.13 eV off, while three monolayer transistors' electron barriers (Xing et al. and Liu et al.) were 0.16 to 0.63 eV under the calculated ones. The change from one contact to another is much less sure: in those spectra it was 0.23 eV off, no better than predicting no change (0.20), and in devices, mostly of thicker flakes that were calculated as one sheet, it was 0.34 eV off against 0.42, a gain that rests on one laboratory's series, with only 5 of 14 large calculated changes measured at half their size or more. One more measured contact gave no result, as its relaxation didn't settle. A later comparison, with one spectrum each of MoSSe, WSSe, PtTe₂, phosphorene, arsenene and PbI₂ (such as that of Sakano et al.), was worse: their hole barriers were 0.38 eV off (0.73 for phosphorene), and a change of channel 0.41 eV, against 0.73 for predicting none. Beyond those, only the dichalcogenides of Mo and W, PtSe₂, InSe and GaSe were compared. The other properties, the metallic compounds and most of the other contacts weren't.", "properties": {"electron barrier": {"bar": "missed, with an error of 0.23 eV in a change of contact in spectra, against 0.20 for predicting no change, though it met the bar in devices and, over all the spectra, for a change of channel", "least_change_taken_as_resolved": "0.45 eV"}, "hole barrier": {"bar": "missed, with an error of 0.23 eV in a change of contact in spectra, against 0.20 for predicting no change, though it met the bar in devices and, over all the spectra, for a change of channel", "least_change_taken_as_resolved": "0.45 eV"}}, "failed": {"a barrier's change between two contacts, against spectra": "an error in a change of 0.23 eV, against a bar of 0.40 and 0.20 for predicting no change, though it beat that against devices"}}, "limits": "This is an ideal, clean and static contact to an undoped sheet, unlike a metal that is evaporated straight onto one. The free sheet's edges are moved rigidly, which leaves out the contact's screening of the gap and the mixing of their states. Barriers read from transistors can be far lower. Only pure Fe, Co and Ni have spin, and no charge density wave is looked for, though a contact's free top layer can relax into one. The sheet can shift one thin slab's work function by up to about 0.3 eV.", "definitions": "The electron barrier is the sheet's conduction edge less the Fermi level, and the hole barrier the Fermi level less its valence edge. The spacing is between the two facing planes of atoms. The work of separation parts the two without letting either relax.", "free_sheet": {"structure": "pentagonal", "lattice_A": [5.642, 5.847], "ionisation_energy_eV": 5.971, "electron_affinity_eV": 3.726}, "values": {"electron_barrier_eV": 1.291, "hole_barrier_eV": 0.954, "work_function_of_slab_underside_eV": 6.044, "vacuum_level_change_on_adding_sheet_eV": -0.959, "rigid_work_of_separation_J_per_m2": 0.957, "spacing_between_outer_planes_A": 1.742}, "cells": [{"contact_thickness": "9 planes", "contact_strains": [0.0337, -0.0021], "area_A2": 164.92, "weight": 0.5, "values": {"electron_barrier_eV": 1.28, "hole_barrier_eV": 0.965, "work_function_of_slab_underside_eV": 6.043, "vacuum_level_change_on_adding_sheet_eV": -0.969, "rigid_work_of_separation_J_per_m2": 0.96, "spacing_between_outer_planes_A": 1.742}, "largest_force_eV_per_A": 0.018, "structure_from_learned_potential": {"cell_A": [[-11.283, 5.847, 0.0], [-5.642, -11.693, 0.0], [0.0, 0.0, 26.207]], "symbols": ["Se", "Se", "Pd", "Pd", "Se", "Se", "Se", "Se", "Pd", "Pd", "Se", "Se", "Se", "Se", "Pd", "Pd", "Se", "Se", "Se", "Se", "Pd", "Pd", "Se", "Se", "Se", "Se", "Pd", "Pd", "Se", "Se", "O", "O", "O", "O", "O", "O", "O", "O", "O", "O", "O", "O", "O", "O", "O", "O", "O", "O", "O", "O", "O", "O", "O", "O", "Ir", "Ir", "Ir", "Ir", "Ir", "Ir", "Ir", "Ir", "Ir", "Ir", "Ir", "Ir", "Ir", "Ir", "Ir", "Ir", "O", "O", "O", "O", "O", "O", "O", "O", "O", "O", "O", "O", "O", "O", "O", "O", "O", "O", "O", "O", "O", "O", "O", "O", "O", "O", "O", "O", "O", "O", "O", "O", "Ir", "Ir", "Ir", "Ir", "Ir", "Ir", "Ir", "Ir", "Ir", "Ir", "Ir", "Ir", "Ir", "Ir", "Ir", "Ir", "O", "O", "O", "O", "O", "O", "O", "O", "O", "O", "O", "O", "O", "O", "O", "O", "O", "O", "O", "O", "O", "O", "O", "O", "O", "O", "O", "O", "O", "O", "O", "O", "Ir", "Ir", "Ir", "Ir", "Ir", "Ir", "Ir", "Ir", "Ir", "Ir", "Ir", "Ir", "Ir", "Ir", "Ir", "Ir", "O", "O", "O", "O", "O", "O", "O", "O"], "positions_A": [[-23.431, -9.355, 18.891], [-21.918, -6.525, 18.864], [-21.258, -8.741, 17.988], [-18.331, -5.855, 17.868], [-20.602, -5.209, 17.284], [-18.927, -8.184, 17.064], [-23.22, -3.588, 19.031], [-21.669, -0.634, 18.789], [-21.214, -2.847, 17.859], [-18.432, 0.152, 17.982], [-20.703, 0.77, 17.099], [-18.95, -1.968, 16.997], [-17.834, -9.313, 18.87], [-16.231, -6.416, 19.052], [-15.576, -8.594, 18.236], [-12.665, -5.701, 18.417], [-14.876, -5.026, 17.706], [-13.287, -7.944, 17.745], [-17.928, -3.564, 18.568], [-16.445, -0.632, 19.206], [-15.638, -2.818, 18.328], [-12.731, 0.078, 18.373], [-15.005, 0.632, 17.81], [-13.366, -2.166, 17.76], [-12.038, -3.486, 19.204], [-10.417, -0.477, 18.707], [-9.983, -2.77, 18.098], [-7.077, 0.194, 17.851], [-9.355, 1.066, 17.066], [-7.763, -2.068, 17.463], [-11.27, -1.457, 15.626], [-8.45, 4.432, 15.623], [-8.499, -3.053, 15.599], [-5.618, 2.92, 15.63], [-5.647, -4.4, 15.63], [-2.78, 1.562, 15.591], [-2.822, -5.842, 15.614], [-0.027, 0.002, 15.634], [-11.84, 1.081, 14.598], [-14.666, -4.773, 14.52], [-8.99, -0.407, 14.498], [-11.829, -6.198, 14.576], [-6.21, -1.843, 14.556], [-9.055, -7.668, 14.474], [-3.41, -3.306, 14.496], [-6.184, -9.179, 14.507], [-13.549, -2.536, 14.514], [-10.736, 3.288, 14.605], [-10.747, -3.976, 14.509], [-7.884, 1.847, 14.519], [-7.88, -5.488, 14.49], [-5.081, 0.398, 14.509], [-5.099, -6.956, 14.579], [-2.287, -1.061, 14.499], [-9.858, 1.419, 14.562], [-12.698, -4.382, 14.44], [-7.038, 0.012, 14.469], [-9.851, -5.791, 14.535], [-4.251, -1.455, 14.45], [-7.085, -7.374, 14.534], [-1.441, -2.907, 14.557], [-4.236, -8.774, 14.445], [-12.68, -0.72, 14.477], [-9.892, 5.097, 14.48], [-9.882, -2.186, 14.45], [-7.038, 3.675, 14.465], [-7.036, -3.68, 14.444], [-4.241, 2.221, 14.427], [-4.25, -5.132, 14.459], [-1.398, 0.733, 14.443], [-11.283, -1.462, 13.234], [-8.462, 4.385, 13.234], [-8.462, -2.923, 13.234], [-5.642, 2.923, 13.234], [-5.642, -4.385, 13.234], [-2.821, 1.462, 13.234], [-2.821, -5.847, 13.234], [0.0, 0.0, 13.234], [-12.694, -4.385, 12.536], [-9.873, 1.462, 12.536], [-9.873, -5.847, 12.536], [-7.052, 0.0, 12.536], [-7.052, -7.308, 12.536], [-4.231, -1.462, 12.536], [-4.231, -8.77, 12.536], [-1.41, -2.923, 12.536], [-13.233, -1.849, 11.294], [-10.412, 3.998, 11.294], [-10.412, -3.31, 11.294], [-7.591, 2.536, 11.294], [-7.591, -4.772, 11.294], [-4.771, 1.074, 11.294], [-4.771, -6.234, 11.294], [-1.95, -0.387, 11.294], [-14.975, -5.459, 11.294], [-12.154, 0.387, 11.294], [-12.154, -6.921, 11.294], [-9.333, -1.074, 11.294], [-9.333, -8.383, 11.294], [-6.512, -2.536, 11.294], [-6.512, -9.844, 11.294], [-3.692, -3.998, 11.294], [-11.283, -1.462, 11.3], [-8.462, 4.385, 11.3], [-8.462, -2.923, 11.3], [-5.642, 2.923, 11.3], [-5.642, -4.385, 11.3], [-2.821, 1.462, 11.3], [-2.821, -5.847, 11.3], [0.0, 0.0, 11.3], [-14.104, -3.654, 11.3], [-11.283, 2.192, 11.3], [-11.283, -5.116, 11.3], [-8.462, 0.731, 11.3], [-8.462, -6.577, 11.3], [-5.642, -0.731, 11.3], [-5.642, -8.039, 11.3], [-2.821, -2.192, 11.3], [-12.694, -4.385, 10.071], [-9.873, 1.462, 10.071], [-9.873, -5.847, 10.071], [-7.052, 0.0, 10.071], [-7.052, -7.308, 10.071], [-4.231, -1.462, 10.071], [-4.231, -8.77, 10.071], [-1.41, -2.923, 10.071], [-8.462, 4.385, 9.372], [-11.283, -1.462, 9.372], [-5.642, 2.923, 9.372], [-8.462, -2.923, 9.372], [-2.821, 1.462, 9.372], [-5.642, -4.385, 9.372], [0.0, 0.0, 9.372], [-2.821, -5.847, 9.372], [-14.643, -4.772, 8.044], [-11.822, 1.074, 8.044], [-11.822, -6.234, 8.044], [-9.002, -0.387, 8.044], [-9.002, -7.695, 8.044], [-6.181, -1.849, 8.044], [-6.181, -9.157, 8.044], [-3.36, -3.31, 8.044], [-10.744, 3.31, 8.044], [-13.564, -2.536, 8.044], [-7.923, 1.849, 8.044], [-10.744, -3.998, 8.044], [-5.102, 0.387, 8.044], [-7.923, -5.459, 8.044], [-2.281, -1.074, 8.044], [-5.102, -6.921, 8.044], [-12.694, -4.385, 8.141], [-9.873, 1.462, 8.141], [-9.873, -5.847, 8.141], [-7.052, 0.0, 8.141], [-7.052, -7.308, 8.141], [-4.231, -1.462, 8.141], [-4.231, -8.77, 8.141], [-1.41, -2.923, 8.141], [-9.873, 5.116, 8.141], [-12.694, -0.731, 8.141], [-7.052, 3.654, 8.141], [-9.873, -2.192, 8.141], [-4.231, 2.192, 8.141], [-7.052, -3.654, 8.141], [-1.41, 0.731, 8.141], [-4.231, -5.116, 8.141], [-8.462, 4.385, 7.0], [-11.283, -1.462, 7.0], [-5.642, 2.923, 7.0], [-8.462, -2.923, 7.0], [-2.821, 1.462, 7.0], [-5.642, -4.385, 7.0], [0.0, 0.0, 7.0], [-2.821, -5.847, 7.0]]}, "structure_after_dft": {"cell_A": [[-11.283, 5.847, 0.0], [-5.642, -11.693, 0.0], [0.0, 0.0, 26.207]], "symbols": ["Se", "Se", "Pd", "Pd", "Se", "Se", "Se", "Se", "Pd", "Pd", "Se", "Se", "Se", "Se", "Pd", "Pd", "Se", "Se", "Se", "Se", "Pd", "Pd", "Se", "Se", "Se", "Se", "Pd", "Pd", "Se", "Se", "O", "O", "O", "O", "O", "O", "O", "O", "O", "O", "O", "O", "O", "O", "O", "O", "O", "O", "O", "O", "O", "O", "O", "O", "Ir", "Ir", "Ir", "Ir", "Ir", "Ir", "Ir", "Ir", "Ir", "Ir", "Ir", "Ir", "Ir", "Ir", "Ir", "Ir", "O", "O", "O", "O", "O", "O", "O", "O", "O", "O", "O", "O", "O", "O", "O", "O", "O", "O", "O", "O", "O", "O", "O", "O", "O", "O", "O", "O", "O", "O", "O", "O", "Ir", "Ir", "Ir", "Ir", "Ir", "Ir", "Ir", "Ir", "Ir", "Ir", "Ir", "Ir", "Ir", "Ir", "Ir", "Ir", "O", "O", "O", "O", "O", "O", "O", "O", "O", "O", "O", "O", "O", "O", "O", "O", "O", "O", "O", "O", "O", "O", "O", "O", "O", "O", "O", "O", "O", "O", "O", "O", "Ir", "Ir", "Ir", "Ir", "Ir", "Ir", "Ir", "Ir", "Ir", "Ir", "Ir", "Ir", "Ir", "Ir", "Ir", "Ir", "O", "O", "O", "O", "O", "O", "O", "O"], "positions_A": [[-23.455, -9.344, 18.922], [-21.966, -6.525, 18.831], [-21.302, -8.721, 17.986], [-18.378, -5.845, 17.841], [-20.628, -5.209, 17.204], [-18.968, -8.164, 17.064], [-23.212, -3.594, 18.983], [-21.692, -0.636, 18.723], [-21.22, -2.84, 17.811], [-18.421, 0.175, 17.924], [-20.7, 0.775, 17.034], [-18.967, -1.957, 16.983], [-17.829, -9.304, 18.823], [-16.25, -6.4, 18.991], [-15.575, -8.582, 18.18], [-12.685, -5.699, 18.309], [-14.899, -5.016, 17.616], [-13.289, -7.944, 17.666], [-17.954, -3.553, 18.539], [-16.474, -0.661, 19.177], [-15.666, -2.818, 18.253], [-12.756, 0.102, 18.32], [-15.055, 0.652, 17.795], [-13.426, -2.122, 17.67], [-12.044, -3.48, 19.038], [-10.436, -0.467, 18.634], [-9.984, -2.745, 17.973], [-7.055, 0.22, 17.711], [-9.358, 1.084, 17.018], [-7.725, -2.054, 17.394], [-11.27, -1.451, 15.62], [-8.46, 4.434, 15.6], [-8.504, -3.069, 15.577], [-5.638, 2.912, 15.607], [-5.656, -4.395, 15.621], [-2.782, 1.554, 15.58], [-2.8, -5.83, 15.597], [-0.013, 0.001, 15.62], [-11.854, 1.074, 14.551], [-14.67, -4.78, 14.471], [-9.004, -0.408, 14.465], [-11.839, -6.205, 14.547], [-6.215, -1.849, 14.534], [-9.055, -7.678, 14.433], [-3.418, -3.3, 14.467], [-6.182, -9.184, 14.488], [-13.546, -2.535, 14.47], [-10.737, 3.3, 14.564], [-10.752, -3.969, 14.482], [-7.886, 1.852, 14.476], [-7.877, -5.479, 14.448], [-5.086, 0.412, 14.478], [-5.084, -6.948, 14.558], [-2.285, -1.046, 14.448], [-9.869, 1.427, 14.553], [-12.702, -4.385, 14.43], [-7.049, 0.013, 14.467], [-9.858, -5.793, 14.53], [-4.256, -1.441, 14.448], [-7.073, -7.364, 14.532], [-1.446, -2.903, 14.539], [-4.231, -8.774, 14.438], [-12.686, -0.726, 14.452], [-9.895, 5.098, 14.453], [-9.888, -2.186, 14.441], [-7.041, 3.67, 14.445], [-7.036, -3.678, 14.422], [-4.246, 2.223, 14.411], [-4.244, -5.126, 14.448], [-1.392, 0.729, 14.43], [-11.283, -1.462, 13.24], [-8.462, 4.385, 13.24], [-8.462, -2.923, 13.24], [-5.642, 2.923, 13.24], [-5.642, -4.385, 13.24], [-2.821, 1.462, 13.24], [-2.821, -5.847, 13.24], [0.0, 0.0, 13.24], [-12.694, -4.385, 12.529], [-9.873, 1.462, 12.529], [-9.873, -5.847, 12.529], [-7.052, 0.0, 12.529], [-7.052, -7.308, 12.529], [-4.231, -1.462, 12.529], [-4.231, -8.77, 12.529], [-1.41, -2.923, 12.529], [-13.233, -1.849, 11.307], [-10.412, 3.998, 11.307], [-10.412, -3.31, 11.307], [-7.591, 2.536, 11.307], [-7.591, -4.772, 11.307], [-4.771, 1.074, 11.307], [-4.771, -6.234, 11.307], [-1.95, -0.387, 11.307], [-14.975, -5.459, 11.307], [-12.154, 0.387, 11.307], [-12.154, -6.921, 11.307], [-9.333, -1.074, 11.307], [-9.333, -8.383, 11.307], [-6.512, -2.536, 11.307], [-6.512, -9.844, 11.307], [-3.692, -3.998, 11.307], [-11.283, -1.462, 11.31], [-8.462, 4.385, 11.31], [-8.462, -2.923, 11.31], [-5.642, 2.923, 11.31], [-5.642, -4.385, 11.31], [-2.821, 1.462, 11.31], [-2.821, -5.847, 11.31], [0.0, 0.0, 11.31], [-14.104, -3.654, 11.31], [-11.283, 2.192, 11.31], [-11.283, -5.116, 11.31], [-8.462, 0.731, 11.31], [-8.462, -6.577, 11.31], [-5.642, -0.731, 11.31], [-5.642, -8.039, 11.31], [-2.821, -2.192, 11.31], [-12.694, -4.385, 10.093], [-9.873, 1.462, 10.093], [-9.873, -5.847, 10.093], [-7.052, 0.0, 10.093], [-7.052, -7.308, 10.093], [-4.231, -1.462, 10.093], [-4.231, -8.77, 10.093], [-1.41, -2.923, 10.093], [-8.462, 4.385, 9.38], [-11.283, -1.462, 9.38], [-5.642, 2.923, 9.38], [-8.462, -2.923, 9.38], [-2.821, 1.462, 9.38], [-5.642, -4.385, 9.38], [0.0, 0.0, 9.38], [-2.821, -5.847, 9.38], [-14.643, -4.772, 8.104], [-11.822, 1.074, 8.104], [-11.822, -6.234, 8.104], [-9.002, -0.387, 8.104], [-9.002, -7.695, 8.104], [-6.181, -1.849, 8.104], [-6.181, -9.157, 8.104], [-3.36, -3.31, 8.104], [-10.744, 3.31, 8.104], [-13.564, -2.536, 8.104], [-7.923, 1.849, 8.104], [-10.744, -3.998, 8.104], [-5.102, 0.387, 8.104], [-7.923, -5.459, 8.104], [-2.281, -1.074, 8.104], [-5.102, -6.921, 8.104], [-12.694, -4.385, 8.177], [-9.873, 1.462, 8.177], [-9.873, -5.847, 8.177], [-7.052, 0.0, 8.177], [-7.052, -7.308, 8.177], [-4.231, -1.462, 8.177], [-4.231, -8.77, 8.177], [-1.41, -2.923, 8.177], [-9.873, 5.116, 8.177], [-12.694, -0.731, 8.177], [-7.052, 3.654, 8.177], [-9.873, -2.192, 8.177], [-4.231, 2.192, 8.177], [-7.052, -3.654, 8.177], [-1.41, 0.731, 8.177], [-4.231, -5.116, 8.177], [-8.462, 4.385, 7.021], [-11.283, -1.462, 7.021], [-5.642, 2.923, 7.021], [-8.462, -2.923, 7.021], [-2.821, 1.462, 7.021], [-5.642, -4.385, 7.021], [0.0, 0.0, 7.021], [-2.821, -5.847, 7.021]]}}, {"contact_thickness": "12 planes", "contact_strains": [0.0337, -0.0021], "area_A2": 164.92, "weight": 0.5, "values": {"electron_barrier_eV": 1.303, "hole_barrier_eV": 0.942, "work_function_of_slab_underside_eV": 6.046, "vacuum_level_change_on_adding_sheet_eV": -0.949, "rigid_work_of_separation_J_per_m2": 0.953, "spacing_between_outer_planes_A": 1.742}, "largest_force_eV_per_A": 0.016, "structure_from_learned_potential": {"cell_A": [[-11.283, 5.847, 0.0], [-5.642, -11.693, 0.0], [0.0, 0.0, 29.381]], "symbols": ["Se", "Se", "Pd", "Pd", "Se", "Se", "Se", "Se", "Pd", "Pd", "Se", "Se", "Se", "Se", "Pd", "Pd", "Se", "Se", "Se", "Se", "Pd", "Pd", "Se", "Se", "Se", "Se", "Pd", "Pd", "Se", "Se", "O", "O", "O", "O", "O", "O", "O", "O", "O", "O", "O", "O", "O", "O", "O", "O", "O", "O", "O", "O", "O", "O", "O", "O", "Ir", "Ir", "Ir", "Ir", "Ir", "Ir", "Ir", "Ir", "Ir", "Ir", "Ir", "Ir", "Ir", "Ir", "Ir", "Ir", "O", "O", "O", "O", "O", "O", "O", "O", "O", "O", "O", "O", "O", "O", "O", "O", "O", "O", "O", "O", "O", "O", "O", "O", "O", "O", "O", "O", "O", "O", "O", "O", "Ir", "Ir", "Ir", "Ir", "Ir", "Ir", "Ir", "Ir", "Ir", "Ir", "Ir", "Ir", "Ir", "Ir", "Ir", "Ir", "O", "O", "O", "O", "O", "O", "O", "O", "O", "O", "O", "O", "O", "O", "O", "O", "O", "O", "O", "O", "O", "O", "O", "O", "O", "O", "O", "O", "O", "O", "O", "O", "Ir", "Ir", "Ir", "Ir", "Ir", "Ir", "Ir", "Ir", "Ir", "Ir", "Ir", "Ir", "Ir", "Ir", "Ir", "Ir", "O", "O", "O", "O", "O", "O", "O", "O", "O", "O", "O", "O", "O", "O", "O", "O", "Ir", "Ir", "Ir", "Ir", "Ir", "Ir", "Ir", "Ir", "Ir", "Ir", "Ir", "Ir", "Ir", "Ir", "Ir", "Ir", "O", "O", "O", "O", "O", "O", "O", "O", "O", "O", "O", "O", "O", "O", "O", "O", "O", "O", "O", "O", "O", "O", "O", "O"], "positions_A": [[-20.613, -3.513, 22.062], [-19.098, -0.684, 22.037], [-18.44, -2.901, 21.159], [-15.513, -0.014, 21.039], [-17.784, 0.632, 20.456], [-16.109, -2.343, 20.234], [-20.399, 2.253, 22.204], [-18.849, 5.209, 21.96], [-18.395, 2.995, 21.031], [-15.614, 5.995, 21.153], [-17.884, 6.613, 20.269], [-16.13, 3.876, 20.165], [-15.016, -3.471, 22.042], [-13.414, -0.575, 22.226], [-12.757, -2.753, 21.41], [-9.845, 0.14, 21.59], [-12.057, 0.815, 20.882], [-10.468, -2.102, 20.92], [-15.111, 2.278, 21.738], [-13.629, 5.21, 22.38], [-12.821, 3.023, 21.502], [-9.914, 5.919, 21.545], [-12.188, 6.472, 20.983], [-10.55, 3.675, 20.931], [-9.219, 2.356, 22.374], [-7.6, 5.366, 21.878], [-7.165, 3.073, 21.269], [-4.257, 6.037, 21.026], [-6.536, 6.909, 20.237], [-4.945, 3.775, 20.636], [-11.271, -1.415, 18.798], [-8.45, 4.39, 18.8], [-8.438, -2.927, 18.805], [-5.678, 2.793, 18.773], [-5.602, -4.287, 18.766], [-2.826, 1.447, 18.805], [-2.849, -5.846, 18.809], [0.0, 0.008, 18.788], [-11.845, 1.073, 17.69], [-14.66, -4.765, 17.767], [-9.008, -0.351, 17.746], [-11.811, -6.253, 17.667], [-6.234, -1.821, 17.644], [-9.03, -7.69, 17.727], [-3.364, -3.332, 17.676], [-6.23, -9.152, 17.664], [-13.557, -2.559, 17.775], [-10.729, 3.31, 17.684], [-10.705, -4.0, 17.691], [-7.926, 1.87, 17.679], [-7.902, -5.449, 17.678], [-5.06, 0.358, 17.659], [-5.107, -6.909, 17.669], [-2.278, -1.11, 17.75], [-9.877, 1.465, 17.605], [-12.68, -4.427, 17.73], [-7.031, 0.055, 17.701], [-9.858, -5.835, 17.635], [-4.264, -1.527, 17.701], [-7.072, -7.302, 17.615], [-1.415, -2.928, 17.61], [-4.261, -8.754, 17.724], [-12.713, -0.75, 17.654], [-9.86, 5.127, 17.65], [-9.858, -2.171, 17.64], [-7.061, 3.661, 17.624], [-7.062, -3.626, 17.6], [-4.215, 2.167, 17.618], [-4.219, -5.114, 17.616], [-1.429, 0.715, 17.633], [-11.283, -1.462, 16.41], [-8.462, 4.385, 16.41], [-8.462, -2.923, 16.41], [-5.642, 2.923, 16.41], [-5.642, -4.385, 16.41], [-2.821, 1.462, 16.41], [-2.821, -5.847, 16.41], [0.0, 0.0, 16.41], [-12.694, -4.385, 15.699], [-9.873, 1.462, 15.699], [-9.873, -5.847, 15.699], [-7.052, 0.0, 15.699], [-7.052, -7.308, 15.699], [-4.231, -1.462, 15.699], [-4.231, -8.77, 15.699], [-1.41, -2.923, 15.699], [-13.233, -1.849, 14.476], [-10.412, 3.998, 14.476], [-10.412, -3.31, 14.476], [-7.591, 2.536, 14.476], [-7.591, -4.772, 14.476], [-4.771, 1.074, 14.476], [-4.771, -6.234, 14.476], [-1.95, -0.387, 14.476], [-14.975, -5.459, 14.476], [-12.154, 0.387, 14.476], [-12.154, -6.921, 14.476], [-9.333, -1.074, 14.476], [-9.333, -8.383, 14.476], [-6.512, -2.536, 14.476], [-6.512, -9.844, 14.476], [-3.692, -3.998, 14.476], [-11.283, -1.462, 14.479], [-8.462, 4.385, 14.479], [-8.462, -2.923, 14.479], [-5.642, 2.923, 14.479], [-5.642, -4.385, 14.479], [-2.821, 1.462, 14.479], [-2.821, -5.847, 14.479], [0.0, 0.0, 14.479], [-14.104, -3.654, 14.479], [-11.283, 2.192, 14.479], [-11.283, -5.116, 14.479], [-8.462, 0.731, 14.479], [-8.462, -6.577, 14.479], [-5.642, -0.731, 14.479], [-5.642, -8.039, 14.479], [-2.821, -2.192, 14.479], [-12.694, -4.385, 13.253], [-9.873, 1.462, 13.253], [-9.873, -5.847, 13.253], [-7.052, 0.0, 13.253], [-7.052, -7.308, 13.253], [-4.231, -1.462, 13.253], [-4.231, -8.77, 13.253], [-1.41, -2.923, 13.253], [-8.462, 4.385, 12.524], [-11.283, -1.462, 12.524], [-5.642, 2.923, 12.524], [-8.462, -2.923, 12.524], [-2.821, 1.462, 12.524], [-5.642, -4.385, 12.524], [0.0, 0.0, 12.524], [-2.821, -5.847, 12.524], [-14.643, -4.772, 11.29], [-11.822, 1.074, 11.29], [-11.822, -6.234, 11.29], [-9.002, -0.387, 11.29], [-9.002, -7.695, 11.29], [-6.181, -1.849, 11.29], [-6.181, -9.157, 11.29], [-3.36, -3.31, 11.29], [-10.744, 3.31, 11.29], [-13.564, -2.536, 11.29], [-7.923, 1.849, 11.29], [-10.744, -3.998, 11.29], [-5.102, 0.387, 11.29], [-7.923, -5.459, 11.29], [-2.281, -1.074, 11.29], [-5.102, -6.921, 11.29], [-12.694, -4.385, 11.296], [-9.873, 1.462, 11.296], [-9.873, -5.847, 11.296], [-7.052, 0.0, 11.296], [-7.052, -7.308, 11.296], [-4.231, -1.462, 11.296], [-4.231, -8.77, 11.296], [-1.41, -2.923, 11.296], [-9.873, 5.116, 11.296], [-12.694, -0.731, 11.296], [-7.052, 3.654, 11.296], [-9.873, -2.192, 11.296], [-4.231, 2.192, 11.296], [-7.052, -3.654, 11.296], [-1.41, 0.731, 11.296], [-4.231, -5.116, 11.296], [-8.462, 4.385, 10.076], [-11.283, -1.462, 10.076], [-5.642, 2.923, 10.076], [-8.462, -2.923, 10.076], [-2.821, 1.462, 10.076], [-5.642, -4.385, 10.076], [0.0, 0.0, 10.076], [-2.821, -5.847, 10.076], [-9.873, 1.462, 9.371], [-12.694, -4.385, 9.371], [-7.052, 0.0, 9.371], [-9.873, -5.847, 9.371], [-4.231, -1.462, 9.371], [-7.052, -7.308, 9.371], [-1.41, -2.923, 9.371], [-4.231, -8.77, 9.371], [-8.462, 4.385, 8.142], [-11.283, -1.462, 8.142], [-5.642, 2.923, 8.142], [-8.462, -2.923, 8.142], [-2.821, 1.462, 8.142], [-5.642, -4.385, 8.142], [0.0, 0.0, 8.142], [-2.821, -5.847, 8.142], [-11.283, 2.192, 8.142], [-14.104, -3.654, 8.142], [-8.462, 0.731, 8.142], [-11.283, -5.116, 8.142], [-5.642, -0.731, 8.142], [-8.462, -6.577, 8.142], [-2.821, -2.192, 8.142], [-5.642, -8.039, 8.142], [-10.412, 3.998, 8.044], [-13.233, -1.849, 8.044], [-7.591, 2.536, 8.044], [-10.412, -3.31, 8.044], [-4.771, 1.074, 8.044], [-7.591, -4.772, 8.044], [-1.95, -0.387, 8.044], [-4.771, -6.234, 8.044], [-12.154, 0.387, 8.044], [-14.975, -5.459, 8.044], [-9.333, -1.074, 8.044], [-12.154, -6.921, 8.044], [-6.512, -2.536, 8.044], [-9.333, -8.383, 8.044], [-3.692, -3.998, 8.044], [-6.512, -9.844, 8.044], [-9.873, 1.462, 7.0], [-12.694, -4.385, 7.0], [-7.052, 0.0, 7.0], [-9.873, -5.847, 7.0], [-4.231, -1.462, 7.0], [-7.052, -7.308, 7.0], [-1.41, -2.923, 7.0], [-4.231, -8.77, 7.0]]}, "structure_after_dft": {"cell_A": [[-11.283, 5.847, 0.0], [-5.642, -11.693, 0.0], [0.0, 0.0, 29.381]], "symbols": ["Se", "Se", "Pd", "Pd", "Se", "Se", "Se", "Se", "Pd", "Pd", "Se", "Se", "Se", "Se", "Pd", "Pd", "Se", "Se", "Se", "Se", "Pd", "Pd", "Se", "Se", "Se", "Se", "Pd", "Pd", "Se", "Se", "O", "O", "O", "O", "O", "O", "O", "O", "O", "O", "O", "O", "O", "O", "O", "O", "O", "O", "O", "O", "O", "O", "O", "O", "Ir", "Ir", "Ir", "Ir", "Ir", "Ir", "Ir", "Ir", "Ir", "Ir", "Ir", "Ir", "Ir", "Ir", "Ir", "Ir", "O", "O", "O", "O", "O", "O", "O", "O", "O", "O", "O", "O", "O", "O", "O", "O", "O", "O", "O", "O", "O", "O", "O", "O", "O", "O", "O", "O", "O", "O", "O", "O", "Ir", "Ir", "Ir", "Ir", "Ir", "Ir", "Ir", "Ir", "Ir", "Ir", "Ir", "Ir", "Ir", "Ir", "Ir", "Ir", "O", "O", "O", "O", "O", "O", "O", "O", "O", "O", "O", "O", "O", "O", "O", "O", "O", "O", "O", "O", "O", "O", "O", "O", "O", "O", "O", "O", "O", "O", "O", "O", "Ir", "Ir", "Ir", "Ir", "Ir", "Ir", "Ir", "Ir", "Ir", "Ir", "Ir", "Ir", "Ir", "Ir", "Ir", "Ir", "O", "O", "O", "O", "O", "O", "O", "O", "O", "O", "O", "O", "O", "O", "O", "O", "Ir", "Ir", "Ir", "Ir", "Ir", "Ir", "Ir", "Ir", "Ir", "Ir", "Ir", "Ir", "Ir", "Ir", "Ir", "Ir", "O", "O", "O", "O", "O", "O", "O", "O", "O", "O", "O", "O", "O", "O", "O", "O", "O", "O", "O", "O", "O", "O", "O", "O"], "positions_A": [[-20.624, -3.508, 22.094], [-19.137, -0.685, 21.995], [-18.474, -2.884, 21.152], [-15.556, -0.005, 20.994], [-17.808, 0.63, 20.359], [-16.145, -2.322, 20.223], [-20.388, 2.247, 22.141], [-18.867, 5.205, 21.88], [-18.395, 3.0, 20.971], [-15.594, 6.014, 21.086], [-17.873, 6.617, 20.194], [-16.143, 3.885, 20.143], [-15.004, -3.466, 21.978], [-13.427, -0.561, 22.142], [-12.75, -2.745, 21.336], [-9.86, 0.14, 21.462], [-12.074, 0.823, 20.769], [-10.464, -2.106, 20.82], [-15.129, 2.287, 21.693], [-13.646, 5.176, 22.335], [-12.84, 3.021, 21.406], [-9.931, 5.941, 21.472], [-12.231, 6.489, 20.948], [-10.601, 3.716, 20.82], [-9.218, 2.359, 22.187], [-7.61, 5.371, 21.79], [-7.154, 3.094, 21.13], [-4.229, 6.056, 20.878], [-6.532, 6.919, 20.179], [-4.888, 3.779, 20.556], [-11.281, -1.415, 18.757], [-8.448, 4.396, 18.776], [-8.456, -2.93, 18.764], [-5.684, 2.78, 18.731], [-5.601, -4.292, 18.736], [-2.835, 1.454, 18.777], [-2.834, -5.844, 18.776], [0.022, 0.02, 18.754], [-11.85, 1.066, 17.621], [-14.674, -4.772, 17.704], [-9.018, -0.36, 17.697], [-11.826, -6.255, 17.617], [-6.234, -1.832, 17.59], [-9.036, -7.695, 17.684], [-3.361, -3.337, 17.639], [-6.238, -9.146, 17.622], [-13.557, -2.546, 17.718], [-10.724, 3.312, 17.622], [-10.706, -3.995, 17.632], [-7.93, 1.876, 17.635], [-7.906, -5.434, 17.628], [-5.055, 0.368, 17.605], [-5.105, -6.892, 17.603], [-2.262, -1.1, 17.71], [-9.88, 1.461, 17.582], [-12.69, -4.42, 17.702], [-7.036, 0.053, 17.681], [-9.87, -5.834, 17.618], [-4.252, -1.517, 17.683], [-7.075, -7.287, 17.6], [-1.41, -2.927, 17.59], [-4.265, -8.749, 17.69], [-12.715, -0.747, 17.607], [-9.864, 5.121, 17.606], [-9.862, -2.176, 17.598], [-7.067, 3.66, 17.593], [-7.066, -3.624, 17.565], [-4.215, 2.169, 17.576], [-4.212, -5.117, 17.583], [-1.423, 0.722, 17.602], [-11.283, -1.462, 16.393], [-8.462, 4.385, 16.393], [-8.462, -2.923, 16.393], [-5.642, 2.923, 16.393], [-5.642, -4.385, 16.393], [-2.821, 1.462, 16.393], [-2.821, -5.847, 16.393], [0.0, 0.0, 16.393], [-12.694, -4.385, 15.681], [-9.873, 1.462, 15.681], [-9.873, -5.847, 15.681], [-7.052, 0.0, 15.681], [-7.052, -7.308, 15.681], [-4.231, -1.462, 15.681], [-4.231, -8.77, 15.681], [-1.41, -2.923, 15.681], [-13.233, -1.849, 14.473], [-10.412, 3.998, 14.473], [-10.412, -3.31, 14.473], [-7.591, 2.536, 14.473], [-7.591, -4.772, 14.473], [-4.771, 1.074, 14.473], [-4.771, -6.234, 14.473], [-1.95, -0.387, 14.473], [-14.975, -5.459, 14.473], [-12.154, 0.387, 14.473], [-12.154, -6.921, 14.473], [-9.333, -1.074, 14.473], [-9.333, -8.383, 14.473], [-6.512, -2.536, 14.473], [-6.512, -9.844, 14.473], [-3.692, -3.998, 14.473], [-11.283, -1.462, 14.473], [-8.462, 4.385, 14.473], [-8.462, -2.923, 14.473], [-5.642, 2.923, 14.473], [-5.642, -4.385, 14.473], [-2.821, 1.462, 14.473], [-2.821, -5.847, 14.473], [0.0, 0.0, 14.473], [-14.104, -3.654, 14.473], [-11.283, 2.192, 14.473], [-11.283, -5.116, 14.473], [-8.462, 0.731, 14.473], [-8.462, -6.577, 14.473], [-5.642, -0.731, 14.473], [-5.642, -8.039, 14.473], [-2.821, -2.192, 14.473], [-12.694, -4.385, 13.264], [-9.873, 1.462, 13.264], [-9.873, -5.847, 13.264], [-7.052, 0.0, 13.264], [-7.052, -7.308, 13.264], [-4.231, -1.462, 13.264], [-4.231, -8.77, 13.264], [-1.41, -2.923, 13.264], [-8.462, 4.385, 12.529], [-11.283, -1.462, 12.529], [-5.642, 2.923, 12.529], [-8.462, -2.923, 12.529], [-2.821, 1.462, 12.529], [-5.642, -4.385, 12.529], [0.0, 0.0, 12.529], [-2.821, -5.847, 12.529], [-14.643, -4.772, 11.312], [-11.822, 1.074, 11.312], [-11.822, -6.234, 11.312], [-9.002, -0.387, 11.312], [-9.002, -7.695, 11.312], [-6.181, -1.849, 11.312], [-6.181, -9.157, 11.312], [-3.36, -3.31, 11.312], [-10.744, 3.31, 11.312], [-13.564, -2.536, 11.312], [-7.923, 1.849, 11.312], [-10.744, -3.998, 11.312], [-5.102, 0.387, 11.312], [-7.923, -5.459, 11.312], [-2.281, -1.074, 11.312], [-5.102, -6.921, 11.312], [-12.694, -4.385, 11.317], [-9.873, 1.462, 11.317], [-9.873, -5.847, 11.317], [-7.052, 0.0, 11.317], [-7.052, -7.308, 11.317], [-4.231, -1.462, 11.317], [-4.231, -8.77, 11.317], [-1.41, -2.923, 11.317], [-9.873, 5.116, 11.317], [-12.694, -0.731, 11.317], [-7.052, 3.654, 11.317], [-9.873, -2.192, 11.317], [-4.231, 2.192, 11.317], [-7.052, -3.654, 11.317], [-1.41, 0.731, 11.317], [-4.231, -5.116, 11.317], [-8.462, 4.385, 10.106], [-11.283, -1.462, 10.106], [-5.642, 2.923, 10.106], [-8.462, -2.923, 10.106], [-2.821, 1.462, 10.106], [-5.642, -4.385, 10.106], [0.0, 0.0, 10.106], [-2.821, -5.847, 10.106], [-9.873, 1.462, 9.392], [-12.694, -4.385, 9.392], [-7.052, 0.0, 9.392], [-9.873, -5.847, 9.392], [-4.231, -1.462, 9.392], [-7.052, -7.308, 9.392], [-1.41, -2.923, 9.392], [-4.231, -8.77, 9.392], [-8.462, 4.385, 8.189], [-11.283, -1.462, 8.189], [-5.642, 2.923, 8.189], [-8.462, -2.923, 8.189], [-2.821, 1.462, 8.189], [-5.642, -4.385, 8.189], [0.0, 0.0, 8.189], [-2.821, -5.847, 8.189], [-11.283, 2.192, 8.189], [-14.104, -3.654, 8.189], [-8.462, 0.731, 8.189], [-11.283, -5.116, 8.189], [-5.642, -0.731, 8.189], [-8.462, -6.577, 8.189], [-2.821, -2.192, 8.189], [-5.642, -8.039, 8.189], [-10.412, 3.998, 8.118], [-13.233, -1.849, 8.118], [-7.591, 2.536, 8.118], [-10.412, -3.31, 8.118], [-4.771, 1.074, 8.118], [-7.591, -4.772, 8.118], [-1.95, -0.387, 8.118], [-4.771, -6.234, 8.118], [-12.154, 0.387, 8.118], [-14.975, -5.459, 8.118], [-9.333, -1.074, 8.118], [-12.154, -6.921, 8.118], [-6.512, -2.536, 8.118], [-9.333, -8.383, 8.118], [-3.692, -3.998, 8.118], [-6.512, -9.844, 8.118], [-9.873, 1.462, 7.032], [-12.694, -4.385, 7.032], [-7.052, 0.0, 7.032], [-9.873, -5.847, 7.032], [-4.231, -1.462, 7.032], [-7.052, -7.308, 7.032], [-1.41, -2.923, 7.032], [-4.231, -8.77, 7.032]]}}], "notes_on_the_results": {"notes": ["in the first cell, the atoms of the sheet's lowest plane lie from 1.38 to 2.19 Å over the contact's top plane, and the barriers are means over places that differ by up to 0.25 eV", "in the second cell, the atoms of the sheet's lowest plane lie from 1.38 to 2.19 Å over the contact's top plane, and the barriers are means over places that differ by up to 0.26 eV"]}, "run_times": ["starting structure from the learned potential PET-MAD, 2 runs (174 to 222 atoms): 172 to 215 s each on 16 vCPUs (AMD EPYC).", "r²SCAN+rVV10 relaxation in our DFT code, 2 runs (174 to 222 atoms): 842 to 1,729 s each on 60 vCPUs (AMD EPYC).", "r²SCAN+rVV10 single point in our DFT code, 2 runs (174 to 222 atoms): 308 to 502 s each on 60 vCPUs (AMD EPYC).", "r²SCAN+rVV10 single points on the whole and its two parts in our DFT code, 2 runs (174 to 222 atoms): 492 to 810 s each on 60 vCPUs (AMD EPYC, Intel Xeon)."]}